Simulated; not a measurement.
{"property": "hyperfine couplings of a paramagnetic defect, as ESR and ENDOR would see them", "host": "monoclinic HfO₂", "formula": "HfO2", "defect": "Ba on a site of Hf", "symbol": "Ba_Hf", "charge": -1, "spin_S": "1/2", "method": "Every coupling is calculated by DFT, and not measured, in the plane-wave PAW program VASP 6.6.1 (a patched build), with the tensors as in Szász, Hornos, Marsman and Gali (Phys. Rev. B 88, 075202). Each is under its method's name: the screened hybrid HSE06; DD-PBE0, an unscreened hybrid with a share of 1/ε∞ = 0.22 of exact exchange (with ε∞ from r²SCAN in our DFT code); the meta-GGA r²SCAN; or the GGA PBEsol. With less exact exchange a trapped carrier tends to spread further. The cell has 144 sites, on r²SCAN's lattice from our DFT code, with the Γ point alone, a cutoff of 400 eV and the PAW files Ba_sv, Hf_sv and O. The starting structure and the spin came from an earlier search over sites, shapes and spins, in r²SCAN and HSE06 in our DFT code. HSE06 relaxed it at that spin, aiming at forces under 0.05 eV/Å. Each method was then made self-consistent at that one structure and spin, from HSE06's orbitals. The contact term includes VASP's perturbative term for the core's polarisation at O, which VASP finds with a GGA's potential in every method. It leaves out the frozen core's polarisation at Ba and Hf. No quadrupole coupling is given for Hf, as the field gradient there depends too much on the PAW file or on spin–orbit coupling. The calculation is scalar-relativistic, with no spin–orbit coupling, and so has no g shift and no orbital term. It has no vibrations either. Nuclear spins, moments and abundances are from EasySpin's table, after Stone (IAEA INDC(NDS)-0658 and 0650).", "lab_check": "For nuclei other than transition-metal guests' own, the method passed its check against 73 measured couplings of 45 centres: HSE06's median error in a coupling's size was 7%, with 65 within 30%. DD-PBE0's was 7%, r²SCAN's 10% and PBEsol's 19%. HSE06's median error in 16 measured quadrupole couplings' sizes was 8%, and 58 of 71 centres had the point group of their source's model. Signs weren't checked, and many of the measured values were read from abstracts or from others' tables. Another 8 measured centres have no finished calculation.", "known_error": "In tests in HSE06 on a few centres, the largest coupling of the atom with the most spin changed by up to 7% in a cell twice as large (5 centres, in SiC, AlN, Si₃N₄ and HfO₂), by up to 3% with a higher cutoff and finer grids (9 centres), and by under 1% when relaxed further (10). In the first two of those tests, weaker couplings changed by up to 11% and 6%. All of those were at the Γ point. For five more centres in smaller cells of InGaZnO₄, In₂O₃ and ZnO, three of them at a mean-value point, the higher cutoff and finer grids changed none by over 4%. In narrower gaps the spin reaches further, and the errors are larger: for Se⁺ in Si, in PBEsol, 512 sites on a mesh changed the nearest Si's coupling by about 20%, and a weaker one by over a factor of two. Each PAW file was tested on a few small radicals or free ions, against all-electron X2C in PySCF in the same functional, with the coupling's operator by our own code. Each isotope below has VASP's error in a for the worst test with s-like spin, and for the worst with pure p or d spin, whose a comes from polarisation alone, where there was such a test. Those errors are percentages of the all-electron HSE06 value, and a positive one lies on the side away from zero. With p or d spin, much of r²SCAN's and PBEsol's difference from HSE06 in a is this error in the core's treatment, so b and the atoms' spins compare the functionals more fairly. The field gradients weren't tested in that way. Quadrupole couplings of B, Zn, Ga, Ge and In may be somewhat off. Searching 61 defects again, with three times the random moves, found a lower state at 7 of their 183 stable charges (4%).", "definitions": "Couplings are for H = S·A·I, with the state's whole spin S, and include the sign of the isotope's magnetic moment. The isotropic part a is the contact term. The axial part b is half of the dipolar principal value of largest size, so an axial tensor has a + 2b along its axis and a − b across it. At g = 2, 28.0 MHz splits a line by 1 mT. Vzz is the electric field gradient's principal value of largest size, and η is |Vxx − Vyy|/|Vzz|. In the methods other than HSE06, b and Vzz are from the principal values whose axes lie nearest to HSE06's. An atom's spin is the net spin, in electrons, of all the space that is nearer to it than to any other atom, so a vacancy's is shared among its neighbours. The parts by angular momentum are those within its PAW sphere, which misses much of a diffuse orbital and can take in some of a neighbour's. Places are in Å from the defect's middle. They and the axes are in the Cartesian frame of the primitive cell below. A small v is a vacancy.", "notes": ["In the search this charge was never the lowest, at any Fermi level in the gap, so it would be seen only out of equilibrium, as after light or irradiation."], "structure_in_HSE06": {"in_words": "One Ba lies 0.38 Å from a 7-fold site of Hf, with 8 O at 2.38 to 3.27 Å.", "atoms_as_element_x_y_z_spin": ["Ba 0.00 0.00 0.00 0.02", "O -0.91 2.10 0.64 0.00", "O 1.15 -1.45 1.55 0.00", "O -2.20 -0.92 -0.57 0.43", "O -0.57 0.90 -2.31 0.00", "O 1.55 -1.49 -1.38 0.00", "O 1.48 1.37 1.68 0.00", "O 1.93 1.43 -1.20 0.00", "O -4.01 -1.19 -1.48 0.52"]}, "spin_on_all_atoms_by_element": {"HSE06": {"Ba": 0.02, "Hf": -0.03, "O": 1.01}, "DD-PBE0": {"Ba": 0.02, "Hf": -0.03, "O": 1.0}, "r²SCAN": {"Ba": 0.02, "Hf": -0.02, "O": 1.0}, "PBEsol": {"Ba": 0.03, "Hf": -0.01, "O": 0.98}}, "isotopes": {"¹³⁷Ba": {"I": "3/2", "γ/2π_MHz/T": 4.763, "Q_barn": 0.245, "natural_abundance_percent": 11.232, "tests_on_radicals": {"with s-like spin": {"all_electron_a_in_HSE06_MHz": 1901, "VASP's_error_percent": {"HSE06": 4, "r²SCAN": -5, "PBEsol": 5}}, "VASP's_error_in_b_in_HSE06_percent": 4}}, "¹⁷O": {"I": "5/2", "γ/2π_MHz/T": -5.774, "Q_barn": -0.0256, "natural_abundance_percent": 0.038, "tests_on_radicals": {"with s-like spin": {"all_electron_a_in_HSE06_MHz": -275, "VASP's_error_percent": {"HSE06": 3, "r²SCAN": 15, "PBEsol": 6}}, "with pure p spin": {"all_electron_a_in_HSE06_MHz": -58.8, "VASP's_error_percent": {"HSE06": 5, "r²SCAN": 69, "PBEsol": 19}}, "VASP's_error_in_b_in_HSE06_percent": 2}}, "¹⁷⁷Hf": {"I": "7/2", "γ/2π_MHz/T": 1.728, "Q_barn": 3.37, "natural_abundance_percent": 18.6, "tests_on_radicals": {"with pure d spin": "none", "with s-like spin": {"all_electron_a_in_HSE06_MHz": 511, "VASP's_error_percent": {"HSE06": 10, "r²SCAN": 10, "PBEsol": 12}}, "VASP's_error_in_b_in_HSE06_percent": -7}}}, "about_the_shells": "No symmetry was imposed on the runs. The approximate point group has those of the crystal's operations that keep the nearby atoms within 0.07 Å (0.2 Å in a flexible network, if its bonds match), and the main spins and their couplings within 15%, in HSE06 or on a mesh if one was run. Spins and tensors are averaged over it, since the supercell and its k-point often have less symmetry than the defect. Where they split like nuclei by more than that, the group found is too low. A shell is the nuclei of one element that lie about as far from the defect's middle and whose principal values match within about 5% of the largest, by symmetry or by chance. Its values are their mean, and its place, neighbours and axis are those of one of them. Only the defect's own atoms, those with the most spin and the most strongly coupled are given, and none that lies nearly as close to the defect's image in the next cell. The values are for one frozen structure, whose spin can be gathered on fewer atoms than ESR finds. A real centre that hops or tunnels between like distortions shows their average, and one on another of the host's sites may differ.", "approximate_point_group": "C1", "shells": [{"nucleus": "¹³⁷Ba", "count": 1, "role": "the defect's own", "place_Å": "0.00 0.00 0.00", "from_the_nearest_atom_with_the_most_spin_Å": 4.43, "neighbours": "8 O at 2.38 to 3.27 Å", "spin_on_each_atom": {"HSE06": 0.023, "DD-PBE0": 0.023, "r²SCAN": 0.024, "PBEsol": 0.027}, "spin_in_its_sphere_in_HSE06": {"s": 0.002, "p": 0.016, "d": 0.008}, "isotropic_a_MHz": {"HSE06": 87.9, "DD-PBE0": 88.0, "r²SCAN": 95.6, "PBEsol": 80.7}, "axial_b_MHz": {"HSE06": 28.0, "DD-PBE0": 28.3, "r²SCAN": 30.4, "PBEsol": 33.6}, "principal_values_in_HSE06_MHz": [144, 60.2, 59.7], "axis_of_b_in_HSE06": "0.88 0.42 0.24", "quadrupole_coupling_eQVzz/h_MHz": {"HSE06": -118, "DD-PBE0": -118, "r²SCAN": -120, "PBEsol": -117}, "η_in_HSE06": 0.74}, {"nucleus": "¹⁷O", "count": 1, "role": "the one with the most spin in HSE06", "place_Å": "-4.01 -1.19 -1.48", "neighbours": "1 O at 2.04 Å and 4 Hf at 2.12 to 2.75 Å", "spin_on_each_atom": {"HSE06": 0.524, "DD-PBE0": 0.519, "r²SCAN": 0.503, "PBEsol": 0.469}, "spin_in_its_sphere_in_HSE06": {"s": 0.014, "p": 0.453}, "isotropic_a_MHz": {"HSE06": -84.9, "DD-PBE0": -81.5, "r²SCAN": -109, "PBEsol": -62.2}, "core's_part_of_a_in_HSE06_MHz": 74.1, "axial_b_MHz": {"HSE06": -86.2, "DD-PBE0": -85.5, "r²SCAN": -83.1, "PBEsol": -75.0}, "principal_values_in_HSE06_MHz": [-257, 2.16, 0.47], "axis_of_b_in_HSE06": "0.87 -0.08 0.49", "quadrupole_coupling_eQVzz/h_MHz": {"HSE06": -7.52, "DD-PBE0": -7.44, "r²SCAN": -7.01, "PBEsol": -6.21}, "η_in_HSE06": 0.12}, {"nucleus": "¹⁷O", "count": 1, "place_Å": "-2.20 -0.92 -0.56", "from_the_nearest_atom_with_the_most_spin_Å": 2.04, "neighbours": "2 Hf at 2.00 to 2.06 Å, 1 O at 2.04 Å and 1 Ba at 2.45 Å", "spin_on_each_atom": {"HSE06": 0.432, "DD-PBE0": 0.43, "r²SCAN": 0.421, "PBEsol": 0.4}, "spin_in_its_sphere_in_HSE06": {"s": 0.011, "p": 0.38}, "isotropic_a_MHz": {"HSE06": -65.6, "DD-PBE0": -62.3, "r²SCAN": -84.1, "PBEsol": -45.5}, "core's_part_of_a_in_HSE06_MHz": 62.8, "axial_b_MHz": {"HSE06": -73.2, "DD-PBE0": -72.8, "r²SCAN": -71.3, "PBEsol": -65.1}, "principal_values_in_HSE06_MHz": [-212, 8.45, 6.74], "axis_of_b_in_HSE06": "0.91 0.19 0.38", "quadrupole_coupling_eQVzz/h_MHz": {"HSE06": -6.46, "DD-PBE0": -6.42, "r²SCAN": -6.07, "PBEsol": -5.62}, "η_in_HSE06": 0.36}, {"nucleus": "¹⁷⁷Hf", "count": 1, "place_Å": "-2.24 -0.14 -2.48", "from_the_nearest_atom_with_the_most_spin_Å": 2.28, "neighbours": "7 O at 1.98 to 2.33 Å", "spin_on_each_atom": {"HSE06": -0.013, "DD-PBE0": -0.012, "r²SCAN": -0.011, "PBEsol": -0.009}, "spin_in_its_sphere_in_HSE06": {"s": -0.001, "p": -0.001, "d": -0.012}, "isotropic_a_MHz": {"HSE06": -20.1, "DD-PBE0": -19.4, "r²SCAN": -18.5, "PBEsol": -15.2}, "axial_b_MHz": {"HSE06": -0.63, "DD-PBE0": -0.61, "r²SCAN": -0.58, "PBEsol": -0.41}, "principal_values_in_HSE06_MHz": [-21.4, -20.0, -19.0], "axis_of_b_in_HSE06": "0.51 0.70 -0.50"}, {"nucleus": "¹⁷⁷Hf", "count": 1, "place_Å": "-2.66 -2.55 0.50", "from_the_nearest_atom_with_the_most_spin_Å": 2.75, "neighbours": "7 O at 2.00 to 2.75 Å", "spin_on_each_atom": {"HSE06": -0.011, "DD-PBE0": -0.01, "r²SCAN": -0.009, "PBEsol": -0.005}, "spin_in_its_sphere_in_HSE06": {"p": -0.001, "d": -0.009}, "isotropic_a_MHz": {"HSE06": -15.3, "DD-PBE0": -14.8, "r²SCAN": -14.5, "PBEsol": -11.9}, "axial_b_MHz": {"HSE06": 0.33, "DD-PBE0": 0.31, "r²SCAN": 0.29, "PBEsol": 0.03}, "principal_values_in_HSE06_MHz": [-15.8, -15.5, -14.7], "axis_of_b_in_HSE06": "-0.41 0.74 0.53"}, {"nucleus": "¹⁷O", "count": 1, "place_Å": "-6.14 -1.68 -2.99", "from_the_nearest_atom_with_the_most_spin_Å": 2.66, "neighbours": "3 Hf at 2.05 to 2.12 Å", "spin_on_each_atom": {"HSE06": 0.023, "DD-PBE0": 0.024, "r²SCAN": 0.029, "PBEsol": 0.035}, "spin_in_its_sphere_in_HSE06": {"s": 0.001, "p": 0.02}, "isotropic_a_MHz": {"HSE06": -6.24, "DD-PBE0": -6.11, "r²SCAN": -7.92, "PBEsol": -5.0}, "core's_part_of_a_in_HSE06_MHz": 3.26, "axial_b_MHz": {"HSE06": -4.14, "DD-PBE0": -4.24, "r²SCAN": -5.05, "PBEsol": -5.72}, "principal_values_in_HSE06_MHz": [-14.5, -2.16, -2.03], "axis_of_b_in_HSE06": "0.73 0.41 0.54", "quadrupole_coupling_eQVzz/h_MHz": {"HSE06": -0.74, "DD-PBE0": -0.7, "r²SCAN": -0.56, "PBEsol": -0.48}, "η_in_HSE06": 0.78}, {"nucleus": "¹⁷⁷Hf", "count": 1, "place_Å": "-4.81 0.27 -0.11", "from_the_nearest_atom_with_the_most_spin_Å": 2.16, "neighbours": "7 O at 2.04 to 2.21 Å", "spin_on_each_atom": {"HSE06": -0.007, "DD-PBE0": -0.006, "r²SCAN": -0.006, "PBEsol": -0.005}, "spin_in_its_sphere_in_HSE06": {"p": -0.001, "d": -0.006}, "isotropic_a_MHz": {"HSE06": -9.51, "DD-PBE0": -9.26, "r²SCAN": -9.67, "PBEsol": -8.48}, "axial_b_MHz": {"HSE06": -0.51, "DD-PBE0": -0.49, "r²SCAN": -0.53, "PBEsol": -0.41}, "principal_values_in_HSE06_MHz": [-10.5, -9.17, -8.83], "axis_of_b_in_HSE06": "-0.47 0.72 0.52"}, {"nucleus": "¹⁷⁷Hf", "count": 1, "place_Å": "-4.44 -2.83 -2.76", "from_the_nearest_atom_with_the_most_spin_Å": 2.12, "neighbours": "7 O at 2.02 to 2.32 Å", "spin_on_each_atom": {"HSE06": 0.002, "DD-PBE0": 0.002, "r²SCAN": 0.002, "PBEsol": 0.004}, "spin_in_its_sphere_in_HSE06": {"d": 0.001}, "isotropic_a_MHz": {"HSE06": -5.5, "DD-PBE0": -5.32, "r²SCAN": -7.33, "PBEsol": -6.23}, "axial_b_MHz": {"HSE06": 1.56, "DD-PBE0": 1.58, "r²SCAN": 1.48, "PBEsol": 1.56}, "principal_values_in_HSE06_MHz": [-7.19, -6.93, -2.37], "axis_of_b_in_HSE06": "-0.16 0.78 0.60"}], "agreement_between_methods": {"about": "Each is against HSE06. The overlap is 1 − Σ|s − s′|/Σ(|s| + |s′|) over all atoms, and is 1 where their spins are the same. The counts and the mean are over the shells above that have a principal value of 5 MHz or more in HSE06, and the mean is of the changes' sizes, in the principal value whose axis lies nearest to that of HSE06's largest. DD-PBE0 has nearly HSE06's share of exact exchange in this host, so their agreement is little test.", "DD-PBE0": {"overlap_of_the_atoms'_spins": 0.99, "shells_with_the_same_sign_of_a": "8 of 8", "same_strongest_shell": true, "mean_change_in_the_largest_principal_value_percent": 2}, "r²SCAN": {"overlap_of_the_atoms'_spins": 0.97, "shells_with_the_same_sign_of_a": "8 of 8", "same_strongest_shell": true, "mean_change_in_the_largest_principal_value_percent": 11}, "PBEsol": {"overlap_of_the_atoms'_spins": 0.92, "shells_with_the_same_sign_of_a": "8 of 8", "same_strongest_shell": true, "mean_change_in_the_largest_principal_value_percent": 15}}, "host_crystal": {"space_group": "P2_1/c", "primitive_cell_Å": ["5.1136 0.0000 -0.0068", "0.0000 5.1816 0.0000", "-0.8647 0.0000 5.2237"], "supercell_matrix": [[-1, 2, -1], [1, 2, 1], [2, -1, -1]], "nearest_image_Å": 12.4}, "run_times": ["a rough start in PBEsol or PBEsol+U, an HSE06 relaxation, and the couplings in HSE06 and then in the three other methods, in VASP (144 atoms): 9,665 s on 16 vCPUs (Intel Xeon)."]}